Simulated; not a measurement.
{"formula": "Sr2RhIr3Sb4", "space_group": "P-4m2", "property": "electric field gradients and quadrupole couplings", "method": {"name": "r²SCAN", "program": "dft", "known_error": "These runs use the DFT code's usual PAW data, as the ground state did."}, "notes": ["The gradients are for atoms at rest. Vzz is the tensor's principal value of largest size. A coupling is the size of eQVzz/h, for the isotope's tabulated quadrupole moment Q (Stone, IAEA, INDC(NDS)-0833, 2021). A site's number counts its element's sites in the structure's order.", "Spin–orbit coupling is left out, which can move the gradients at and beside Ir and Sb. In our tests it moved some heavy elements' by next to nothing, and Bi's in Bi₂Se₃ by over half.", "The gradients are those of the magnetic state, whose order, uneven filling of the orbitals or slight distortion can give a site a gradient or an asymmetry that the structure's symmetry forbids. Where it makes a site's atoms differ, the largest is given. An NQR line leaves out the hyperfine field of that order, which would split it.", "The remaining notes are on the crystal's structure and ground state.", "The magnetic orders were compared without spin–orbit coupling, which is strong on Rh, and can change which is lowest."], "caution": "Some of these results are doubtful; see the notes after them.", "values": {"sites": {"Sr": {"Vzz_1e21_V_per_m2": 1.4, "asymmetry": 0.5, "isotope": "87Sr", "quadrupole_coupling_size_MHz": 10.3, "highest_NQR_line_MHz": 1.68}, "Rh": {"Vzz_1e21_V_per_m2": -1.79, "asymmetry": 0.0}, "Ir1": {"Vzz_1e21_V_per_m2": -4.79, "asymmetry": 0.0, "Vzz_axis": "along c", "isotope": "191Ir", "quadrupole_coupling_size_MHz": 94.5, "highest_NQR_line_MHz": 47.2}, "Ir2": {"Vzz_1e21_V_per_m2": -6.52, "asymmetry": 0.1, "Vzz_axis": "along c (towards a neighbouring Sb)", "isotope": "191Ir", "quadrupole_coupling_size_MHz": 129, "highest_NQR_line_MHz": 64.5}, "Sb1": {"Vzz_1e21_V_per_m2": -14.5, "asymmetry": 0.0, "isotope": "121Sb", "quadrupole_coupling_size_MHz": 190, "highest_NQR_line_MHz": 57.1}, "Sb2": {"Vzz_1e21_V_per_m2": -14.5, "asymmetry": 0.0, "isotope": "121Sb", "quadrupole_coupling_size_MHz": 191, "highest_NQR_line_MHz": 57.2}, "Sb3": {"Vzz_1e21_V_per_m2": -4.8, "asymmetry": 0.2, "isotope": "121Sb", "quadrupole_coupling_size_MHz": 63.1, "highest_NQR_line_MHz": 18.8}}}, "structure": {"cell": {"a": 4.585, "c": 10.54}, "sites": [["Sr", "2g", 0, 0.5, 0.2495], ["Rh", "1a", 0, 0, 0], ["Ir", "1b", 0.5, 0.5, 0], ["Ir", "2g", 0, 0.5, 0.6221], ["Sb", "1c", 0.5, 0.5, 0.5], ["Sb", "1d", 0, 0, 0.5], ["Sb", "2g", 0, 0.5, 0.871]], "relaxed_in": "r²SCAN", "starting_structure": "a calculated one from the Alexandria database"}, "ground_state": {"method": "r²SCAN", "program": "dft", "energy_above_hull_meV_per_atom": 2, "magnetic_order": "ferromagnetic", "kind_of_order_is_decided_in_this_method": false}, "notes_on_the_results": {"notes": ["By Löwdin's projections in the DFT code, Ir1's d orbitals hold 8.23 electrons, and dxy + dx²−y² − (dxz + dyz)/2 − dz² is −0.21, with z along the axis of Vzz; Ir2's d orbitals hold 8.26 electrons, and dxy + dx²−y² − (dxz + dyz)/2 − dz² is −0.15, with z along the axis of Vzz. These counts move charge from anions to cations, so they compare only between sites with like neighbours, and to about 0.03 electron. A positive imbalance makes Vzz more positive, but uneven p orbitals, which aren't counted, often outweigh it.", "The gradient at Ir1 and Ir2 is less sure than the known error says.", "At Sr, Rh, Sb1, Sb2 and Sb3, a coarser mesh of k-points may change the gradient by up to a quarter, or by 0.04 × 10²¹ V/m² where it is small.", "The remaining notes are on the crystal's structure and ground state.", "The magnetic order is undecided, since the lowest states are too close to rank with confidence. DFT often gives a metal weak moments that the real one lacks, so this one's may not be real."]}, "run_times": {"this_property": ["r²SCAN single point with electric field gradients (10 atoms, 1,800 k-points, spin-polarised): 2.6 min on 16 vCPUs (Intel Xeon).", "r²SCAN single point with electric field gradients on a coarser k-mesh as a check (10 atoms, 800 k-points, spin-polarised): 3.3 min on 4 vCPUs (Intel Xeon).", "r²SCAN single point (10 atoms, 512 k-points, spin-polarised): 43 s on 16 vCPUs (AMD EPYC).", "Together these used 66 vCPU-minutes."]}}